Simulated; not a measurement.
{"formula": "Pt12Sn3Bi", "space_group": "P4/mmm", "property": "electric field gradients and quadrupole couplings", "method": {"name": "r²SCAN", "program": "dft", "known_error": "These runs use's own PAW data, which differ from the ground state's."}, "notes": ["Spin–orbit coupling is left out, which can move the gradients at and beside Pt, Sn and Bi. In our tests it moved some heavy elements' by next to nothing, and Bi's in Bi₂Se₃ by over half."], "values": {"sites": {"Pt1": {"Vzz_1e21_V_per_m2": -17.9, "asymmetry": 0.0}, "Pt2": {"Vzz_1e21_V_per_m2": -18.8, "asymmetry": 0.0}, "Pt3": {"Vzz_1e21_V_per_m2": -16.1, "asymmetry": 0.0}, "Pt4": {"Vzz_1e21_V_per_m2": -17.6, "asymmetry": 0.06}, "Pt5": {"Vzz_1e21_V_per_m2": -17.5, "asymmetry": 0.19}, "Sn1": {"Vzz_1e21_V_per_m2": -0.39, "asymmetry": 0.0}, "Sn2": {"Vzz_1e21_V_per_m2": -1.49, "asymmetry": 0.0}, "Bi": {"Vzz_1e21_V_per_m2": 11.9, "asymmetry": 0.0, "Vzz_axis": "along c", "isotope": "209Bi", "quadrupole_coupling_size_MHz": 122, "highest_NQR_line_MHz": 20.3}}}, "structure": {"cell": {"a": 4.056, "c": 16.194}, "sites": [["Pt", "1a", 0, 0, 0], ["Pt", "1b", 0, 0, 0.5], ["Pt", "2g", 0, 0, 0.2471], ["Pt", "4i", 0, 0.5, 0.1235], ["Pt", "4i", 0, 0.5, 0.3679], ["Sn", "1c", 0.5, 0.5, 0], ["Sn", "2h", 0.5, 0.5, 0.245], ["Bi", "1d", 0.5, 0.5, 0.5]], "relaxed_in": "r²SCAN", "starting_structure": "a calculated one from the Alexandria database"}, "ground_state": {"method": "r²SCAN", "program": "dft", "energy_above_hull_meV_per_atom": 49, "magnetic_order": "none"}, "notes_on_the_results": {"notes": ["The gradients are for atoms at rest. Vzz is the tensor's principal value of largest size. A coupling is the size of eQVzz/h, for the isotope's tabulated quadrupole moment Q (Stone, IAEA, INDC(NDS)-0833, 2021, and for Bi arXiv:2503.19488). A site's number counts its element's sites in the structure's order.", "By Löwdin's projections in the DFT code, Bi's p orbital along the axis of Vzz holds 0.95 electrons, and the two across it 0.99 each on average. These counts move charge from anions to cations, so they compare only between sites with like neighbours, and to about 0.03 electron. In our tests an imbalance of under 0.2 electron followed the gradient poorly.", "The gradient at Pt1, Pt2, Pt3, Pt4 and Pt5 is what is left of large parts that cancel.", "At Pt1, Pt2, Pt3, Pt4, Pt5, Sn1 and Sn2, a coarser mesh of k-points may change the gradient by up to a quarter, or by 0.04 × 10²¹ V/m² where it is small.", "We haven't compared a gradient at Pt1, Pt2, Pt3, Pt4 and Pt5 with measurement, so the known error doesn't cover it."]}, "run_times": {"this_property": ["r²SCAN single point with electric field gradients (16 atoms, 726 k-points): 2.1 min on 4 vCPUs (Intel Xeon).", "r²SCAN single point with electric field gradients on a coarser k-mesh as a check (16 atoms, 324 k-points): 78 s on 4 vCPUs (Intel Xeon).", "r²SCAN single point (16 atoms, 768 k-points): 40 s on 16 vCPUs (Intel Xeon).", "Together these used 24 vCPU-minutes."]}}